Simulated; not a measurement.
{"what": "The passage of one Mn atom through graphene with a six-atom hole (one ring) whose 6 rim atoms are replaced by N.", "series": ["Metals through graphene with a six-atom hole (one ring) whose 6 rim atoms are replaced by N (the metal changes)", "Mn through openings in graphene (the opening changes)"], "method": "Plane-wave PAW DFT in our DFT code, with a smooth cutoff about 510 eV, Gaussian smearing of 0.05 eV, a dipole correction and a search for lower electronic states at each minimum and top. Structures, and every value that names no other method, are from r²SCAN+rVV10 on a shifted 2×2 k-mesh, at its own lattice constant. The values of HSE06+rVV10, rev-vdW-DF2, RPBE are single points at those structures, and not their own minima or saddles. HSE06's rVV10 has our DFT code's own fitted damping. RPBE has no dispersion. Each value under energies includes the change that r²SCAN+rVV10 gave on a shifted 4×4 k-mesh. The periodic cell is neutral, with one guest, and the sheet free-standing, with no substrate, metal film or field. Energies are static, with no zero-point or thermal terms, and with collinear spin and no spin–orbit coupling.", "search": "The learned potential PET-MAD-S 1.6 proposed the structures: it dropped the atom on up to ten spots of each face (or of one, where they're alike) and put it at 16 random places in the sheet, all within 3.4 Å of the defect's middle. The minima and tops given here were then relaxed in r²SCAN+rVV10, with every atom free and the cell fixed, the tops by a climbing elastic band. The atom was also dropped into the widest channel in r²SCAN+rVV10 itself. The path is the lowest over all those hops, which may be joined through copies by symmetry. Hops that looked far lower than the highest weren't climbed. No path was tried on which the atom stays behind in place of one of the sheet's, so a lower route may exist.", "lab_check": "The barriers are unchecked, as we found no measured one for a metal's passage through a known opening. Against related measurements, mostly on supported sheets or bulk crystals, r²SCAN+rVV10 missed two of our marks. Taking a top under the free atom's energy plus 0.3 eV as passable, it gave 4 of 5 reported outcomes (3 of them inferred with DFT's help), but not the only one that was blocked, Au at bilayer silica. For K on graphene it gave a binding 46% (0.46 eV) stronger, and a height just over 7% lower, than those on graphite, against marks of 25% and 7%. It met our marks on 6 bond lengths in graphene's holes (1.2% off on average; 4 are EXAFS fits of N-doped carbon powders) and on adatoms' sites and magnetism (5 of 6 right, but not Co's site).", "known_errors": "The search can miss a lower path or minimum. A second one, with other random starts and twice the effort, moved 5 of 58 random cases' barriers by over 0.1 eV: one down by 0.4 eV (53%), and four up by 8 to 14%. Another learned potential led DFT to a barrier over 0.1 eV lower in 2 of 27 (by 4 to 5%), and to such a deeper minimum in 1 of 28 (by 7% of its binding). Cells about twice as large moved 10 barriers by 0.05 eV on average (1.5% of their mean, but 45% of the smallest), and their binding energies by up to 7%, though the cases that depend most on the k-mesh weren't among them. In 4 cases VASP, on the same structures, differed by up to 0.02 eV in the barrier (at most 8%) and up to 0.13 eV in the binding energy (29% of that one).", "definitions": "A minimum counts if the guest has pulled none of the sheet's atoms from its place and lies within 4.2 Å of the defect's axis, or else only where no other was found. A landing is the lowest such one that an atom dropped from that side relaxed into, which can lie within the sheet, or at which the proposed paths stopped at over 0.5 Å from the middle on that side, if the way from there has the same top. A barrier is the path's top over that landing, so it leaves out the energy to get away again afterwards. The binding energy is the free atom's and the empty sheet's, less that of the deepest minimum that counts, which needn't lie on the path. A height is over the sheet's middle plane, as that lies about the atom. The solid metal is Mn started in its antiferromagnetic γ form, which in r²SCAN+rVV10 slides to bcc.", "empty_sheet": {"cell": "C60N6", "unstrained_lattice_constant_A": 2.455, "faces_are_alike": true, "widest_straight_channel_radius_to_the_nuclei_A": 2.84, "buckling_A": 0.01, "cell_moment_muB": {"r²SCAN+rVV10": 0.0, "HSE06+rVV10": 0.0, "rev-vdW-DF2": 0.0, "RPBE": 0.0}, "work_function_of_the_upper_face_eV": 4.77, "about": "This is the lowest form that was found from starts near the plain cut. One whose atoms have hopped to other sites could be lower.", "largest_move_as_the_opening_relaxed_A": 0.07}, "free_atom_moment_muB": {"r²SCAN+rVV10": 5.0, "HSE06+rVV10": 5.0, "rev-vdW-DF2": 5.0, "RPBE": 5.0}, "outcome": "From above the atom relaxes as far as it does from below, so no barrier was found on the way in. What holds it back is the depth of its minimum. In r²SCAN+rVV10 the opening holds the atom 4.1 eV more tightly than the perfect sheet does, so getting away costs more than passing.", "energies": {"barrier_from_above_eV": {"r²SCAN+rVV10": 0.0}, "binding_energy_eV": {"r²SCAN+rVV10": 4.48, "HSE06+rVV10": 4.1, "rev-vdW-DF2": 4.25, "RPBE": 3.75}, "deepest_minimum_over_the_solid_metal_eV": {"r²SCAN+rVV10": -1.03}, "deepest_minimum_over_an_adatom_on_the_perfect_sheet_eV": {"r²SCAN+rVV10": -4.07, "HSE06+rVV10": -4.06, "rev-vdW-DF2": -4.05, "RPBE": -3.98}}, "agreement": {"binding_energy": "The 4 functionals span 0.73 eV (16% of r²SCAN+rVV10's value), and agree on the sign."}, "landing_from_above": {"height_A": 0.0, "nearest_neighbours_A": {"N": [2.13, 2.13]}, "guest_hirshfeld_moment_muB": 4.73, "guest_bader_charge_e": 1.41, "largest_move_of_a_sheet_atom_A": 0.05, "cell_moment_muB": {"r²SCAN+rVV10": 4.55, "HSE06+rVV10": 4.99, "rev-vdW-DF2": 4.38, "RPBE": 4.36}, "about_the_moments": "On so coarse a k-mesh a hybrid can give a sheet with little or no gap a false moment.", "work_function_of_the_upper_face_eV": 3.95}, "structures": {"about": "Cartesian positions in Å, from r²SCAN+rVV10, of the guest and of 24 of the sheet's atoms about its way.", "cell": [[14.728, 0.0, 0.0], [-7.364, 12.755, 0.0], [0.0, 0.0, 14.0]], "empty": ["C -1.16 3.50 0.00", "N 0.00 2.84 0.00", "C 2.45 -2.76 0.00", "C 3.66 -3.53 0.00", "N 2.46 -1.42 0.00", "N 2.46 1.42 -0.01", "C 3.62 0.74 -0.01", "C 1.16 3.50 -0.01", "C 2.45 2.76 -0.01", "C 3.62 -0.74 -0.01", "C -3.67 -3.53 0.00", "C -4.89 -1.41 0.00", "C -4.89 1.41 0.00", "C -3.62 0.74 0.01", "C -1.22 -4.94 0.01", "C -2.45 -2.76 0.01", "C -1.16 -3.50 0.01", "C -3.62 -0.74 0.01", "N -2.46 -1.42 0.01", "N -2.46 1.42 0.00", "C -2.45 2.76 0.00", "C 1.22 -4.94 0.00", "N 0.00 -2.84 0.00", "C 1.16 -3.50 0.00"], "landing_from_above": ["Mn -0.41 -0.70 0.00", "C -1.16 3.50 0.00", "N 0.00 2.83 0.00", "C 2.44 -2.77 0.00", "C 3.66 -3.53 0.00", "N 2.43 -1.41 0.00", "N 2.45 1.42 0.00", "C 3.61 0.74 0.00", "C 1.17 3.50 0.00", "C 2.45 2.76 0.00", "C 3.60 -0.73 0.01", "C -3.66 -3.53 0.00", "C -4.87 -1.40 0.01", "C -4.88 1.41 0.00", "C -3.62 0.73 0.00", "C -1.23 -4.94 -0.01", "C -2.44 -2.80 0.00", "C -1.21 -3.52 0.00", "C -3.61 -0.72 0.00", "N -2.41 -1.41 0.00", "N -2.44 1.40 0.00", "C -2.43 2.75 0.00", "C 1.22 -4.92 -0.01", "N -0.02 -2.80 0.00", "C 1.18 -3.49 0.00"]}, "run_times": ["relaxation with r²SCAN+rVV10 in our DFT code (2 atoms): 4 s on 8 vCPUs (AMD EPYC).", "starting structures, relaxed by the learned potential PET-MAD-S 1.6 (66 atoms): 56 s on 4 vCPUs (AMD EPYC).", "r²SCAN+rVV10 relaxations in our DFT code, with searches for lower electronic states, 8 runs (66 to 67 atoms): 69 to 286 s each on 16 vCPUs (AMD EPYC, Intel Xeon).", "a search for resting places and paths, by the learned potential PET-MAD-S 1.6 (67 atoms): 242 s on 8 vCPUs (AMD EPYC).", "single points in our DFT code, with searches for lower electronic states, by r²SCAN+rVV10, rev-vdW-DF2, RPBE, 3 runs (1 to 67 atoms): 64 to 323 s each on 16 vCPUs (AMD EPYC, Intel Xeon).", "HSE06+rVV10 single point in our DFT code, started from r²SCAN+rVV10's, with searches for lower electronic states, 3 runs (1 to 67 atoms): 12 to 40 s each on one H200.", "r²SCAN+rVV10 relaxation of the solid metal in our DFT code (2 atoms): 24 s on 8 vCPUs (AMD EPYC)."]}